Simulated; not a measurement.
{"formula": "LiZnPS4", "space_group": "I-4", "property": "lattice thermal conductivity", "of": {"temperature_K": 600}, "method": {"name": "the phonons' Boltzmann equation with three-phonon, four-phonon and isotope scattering, and wave-like tunnelling between branches, on forces from r²SCAN", "program": "The DFT code, phono3py 4.13 and FourPhonon 1.3, with our own scripts for the force constants", "known_error": "In our test of r²SCAN near 300 K on 7 crystals with such strongly damped phonons, it was typically a factor of 1.4 from the measured value, and mostly too low."}, "notes": ["The conductivity is a mean over directions, for the perfect lattice as it is at 0 K, whether or not that survives to this temperature.", "The force constants were fitted to the forces in 206 randomly displaced supercells, with Born charges found by perturbation theory with r²SCAN.", "The strongest bonds set the cubic forces' share, which says little of a loosely held atom.", "The carriers' medians are weighted by the heat that each mode carries, and that of the free path needn't be the product of the other two. These medians follow whichever modes still carry the heat, so more scattering can raise them.", "Branches are counted from the lowest at each wavevector.", "The phonons' mesh has 1,694 wavevectors, and a listed mode's share of the heat is that of all its equivalent wavevectors together. The modes nearest Γ also stand for the longer waves that the mesh misses, so their shares, and those of the lowest frequencies, depend on the mesh. The four-phonon rates are sampled at random, so the lifetime and share of a mode that is scattered mostly that way can be far off.", "Tunnelling between branches is in the conductivity, and is left out of the shares of the heat and of the medians.", "Wavevectors q are in the reciprocal axes of the conventional cell.", "The remaining notes are on the crystal's structure and ground state.", "The gap in r²SCAN is typically 20 to 30% too narrow, by our tests."], "caution": "Some of these results are doubtful; see the notes after them.", "values": {"conductivity_W_per_m_K": 2.2, "conductivity_by_axis_W_per_m_K": {"a": 2.0, "b": 2.0, "c": 2.6}, "isotopically_pure_conductivity_W_per_m_K": 2.2, "conductivity_in_100_nm_grains_W_per_m_K": 1.6, "conductivity_by_axis_within_one_100_nm_grain_W_per_m_K": {"a": 1.5, "b": 1.5, "c": 1.8}, "frequency_below_which_heat_is_carried_in_100_nm_grains_cm-1": {"50%": 50, "90%": 81}, "percent_of_heat_by_the_lowest_three_branches_in_100_nm_grains": 91, "lattice_thermal_diffusivity_mm2_per_s": 1.2, "isochoric_heat_capacity_MJ_per_m3_K": 1.85, "heat_carriers": {"median_free_path_nm": 26, "median_speed_km_per_s": 2.5, "median_lifetime_ps": 8.8, "percent_of_heat_capacity_that_carries_half_the_heat": 0.78}, "frequency_below_which_heat_is_carried_cm-1": {"50%": 42, "90%": 73}, "percent_of_heat_by_frequency_cm-1": {"0 to 20": 13, "20 to 40": 34, "40 to 60": 30, "60 to 80": 16, "80 to 100": 2, "100 to 120": 1, "over 120": 5}, "percent_of_heat_by_branch": {"1": 37, "2": 34, "3": 23, "4": 1, "5": 1, "6": 1, "7 to 21": 4}, "modes_that_carry_the_most_heat": [{"branch": 3, "at": "q = (0, 0, 1/7)", "equivalent_wavevectors": 2, "frequency_cm-1": 23, "speed_km_per_s": 4.3, "lifetime_ps": 70, "percent_of_heat": 3.9}, {"branch": 3, "at": "q = (1/11, 0, 0)", "equivalent_wavevectors": 4, "frequency_cm-1": 24, "speed_km_per_s": 4.5, "lifetime_ps": 30, "percent_of_heat": 3.5}, {"branch": 2, "at": "q = (1/11, 0, 0)", "equivalent_wavevectors": 4, "frequency_cm-1": 16, "speed_km_per_s": 2.9, "lifetime_ps": 62, "percent_of_heat": 3.0}, {"branch": 3, "at": "q = (1/11, 0, 1/7)", "equivalent_wavevectors": 8, "frequency_cm-1": 37, "speed_km_per_s": 4.7, "lifetime_ps": 13, "percent_of_heat": 2.8}, {"branch": 2, "at": "q = (1/11, 0, 1/7)", "equivalent_wavevectors": 8, "frequency_cm-1": 22, "speed_km_per_s": 3.0, "lifetime_ps": 26, "percent_of_heat": 2.5}, {"branch": 1, "at": "q = (1/11, 0, 1/7)", "equivalent_wavevectors": 8, "frequency_cm-1": 15, "speed_km_per_s": 2.0, "lifetime_ps": 58, "percent_of_heat": 2.3}, {"branch": 1, "at": "q = (1/11, 0, 0)", "equivalent_wavevectors": 4, "frequency_cm-1": 10, "speed_km_per_s": 2.3, "lifetime_ps": 62, "percent_of_heat": 1.9}, {"branch": 2, "at": "q = (1/11, 1/11, 1/7)", "equivalent_wavevectors": 8, "frequency_cm-1": 25, "speed_km_per_s": 2.8, "lifetime_ps": 23, "percent_of_heat": 1.7}], "heat_capacity_weighted_anharmonic_linewidth_percent_of_frequency": 4.8, "that_linewidth_without_four_phonon_scattering_percent": 3.2, "cubic_forces_at_classical_thermal_displacements_percent_of_harmonic": 25, "four_phonon_percent_of_heat_carrying_phonons_scattering": 25, "tunnelling_percent_of_conductivity": 8}, "structure": {"cell": {"a": 5.772, "c": 8.973}, "sites": [["Li", "2a", 0, 0, 0], ["Zn", "2b", 0, 0, 0.5], ["P", "2c", 0, 0.5, 0.25], ["S", "8g", 0.2095, 0.2764, 0.3659]], "relaxed_in": "r²SCAN", "starting_structure": "a measured one from the Crystallography Open Database"}, "ground_state": {"method": "r²SCAN", "program": "dft", "energy_above_hull_meV_per_atom": 0, "magnetic_order": "none"}, "notes_on_the_results": {"notes": ["The conductivity would be 32% higher without four-phonon scattering, and unchanged in the relaxation-time approximation.", "Our own correction for the longest sound waves, which phono3py's mesh samples poorly, gives 11% of the conductivity.", "The grains' walls are taken to scatter every phonon. The conductivity in grains includes 0.19 W/(m K) of tunnelling, which was calculated again with the walls' scattering added to the modes' widths. The values by axis within one grain include tunnelling.", "Tunnelling isn't calculated again for the mean values without four-phonon scattering and with one isotope of each element, but is held at 0.19 W/(m K).", "By the fitted force constants, the lowest optical mode at Γ is 88 cm⁻¹, with 78% of its kinetic energy on S and 18% on Zn; and the lowest mode of the waves that double the cell, at q = (1/2, 0, 1/2), is 46 cm⁻¹, with 49% of its kinetic energy on S and 38% on Zn. A mode can be low because its atoms are heavy, so these shares needn't show which atom is held most loosely.", "At 600 K its phonons are strongly damped. Heat then also shifts their frequencies, which is left out, and can change the value by a third or more.", "A separate calculation of its harmonic spectrum, by frozen waves, found no imaginary mode at its own wavevectors."]}, "run_times": {"this_property": ["Drawing of randomly displaced supercells: 2 s on 4 vCPUs (AMD EPYC).", "r²SCAN single point, 180 runs: from 8 s (21 atoms, 12 k-points) to 22 s (35 atoms, 9 k-points) on 4 vCPUs (AMD EPYC), summing to 43 min.", "r²SCAN single point, 30 runs: from 6 s (21 atoms, 32 k-points) to 10 s (35 atoms, 12 k-points) on 16 vCPUs (AMD EPYC), summing to 3.9 min.", "r²SCAN DFPT permittivity and Born charges with their ground state (7 atoms, 4×4×4 k-mesh, further k-points of its own for the field's response): 20 s on 4 vCPUs (AMD EPYC).", "phono3py and FourPhonon, phonon Boltzmann transport with three-phonon scattering and randomly sampled four-phonon processes, after a fit of force constants to given forces (7 atoms, 1,694 three-phonon q-points): 3.9 min on 16 vCPUs (AMD EPYC).", "Together these used 4.9 vCPU-hours."]}}